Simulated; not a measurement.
{"formula": "ScRuPtZn", "space_group": "Pmmm", "property": "optical response and colour of a metal", "method": {"name": "r²SCAN", "program": "dft", "known_error": "In our tests on 21 metals, its reflectance near 633 nm missed the measured one by 4 percentage points in the median, but by 19 to 28 in copper, TiN and AuAl₂, and in an earlier test by 38 in VN."}, "notes": ["The spectrum is that of independent particles, without local fields or spin–orbit coupling. The free electrons' damping isn't calculated, but taken as 0.1 eV. The transitions between bands are smeared by 0.1 eV, and their lifetimes, which would smooth peaks and dips, are left out.", "A reflectance is a flat surface's at normal incidence, and the colour is that of its mirror reflection in daylight. They and ε are means over polarisations. The film is free-standing and has that mean ε, and the sunlight is AM1.5G. The sphere is far smaller than the wavelength, and a value for a range is a mean over photon energy. The dip is the lowest clear local minimum from 390 to 750 nm, and its place is only rough.", "The lowest plasmon is taken as the first energy at which ε₁ rises through zero with an ε₂ under 2, or under 5 if that zero is sharp. The strongest peak of energy loss can lie far higher. Over 8 eV ε₁ often grazes zero, so the plasmon can be many eV wide, and another zero could have counted. Its energy hasn't been tested against measurement."], "structure": {"cell": {"a": 3.369, "b": 4.188, "c": 4.28}, "sites": [["Sc", "1a", 0, 0, 0], ["Ru", "1f", 0.5, 0.5, 0], ["Pt", "1d", 0.5, 0, 0.5], ["Zn", "1g", 0, 0.5, 0.5]], "relaxed_in": "r²SCAN", "starting_structure": "a calculated one from the Alexandria database"}, "values": {"unscreened_plasma_energy_of_free_electrons_eV": 4.84, "least_unscreened_plasma_energy_over_polarisations_eV": 4.05, "polarisation_of_plasmon_and_onset": "along c", "lowest_plasmon_eV": 12.67, "interband_onset_eV": null, "reflectance_percent": {"450 nm": 52, "550 nm": 55, "633 nm": 51, "650 nm": 50}, "permittivity_at_633_nm": {"ε1": 9.4, "ε2": 23}, "dip_in_reflectance": {"wavelength_nm": 690, "reflectance_percent": 49}, "interband_ε2": {"0.5 eV": 30, "0.75 eV": 31, "1 eV": 26, "1.25 eV": 25, "1.5 eV": 18, "2 eV": 24, "3 eV": 17, "5 eV": 8.6}, "colour_CIELAB": {"L*": 79, "a*": -3, "b*": 2, "C*": 4}, "sunlight_absorbed_by_an_opaque_piece_percent": 44, "daylight_through_a_10_nm_film_percent": 18, "width_of_hyperbolic_range_eV": 0.0, "absorption_of_a_small_sphere_in_water_um2_per_um3": {"400 to 700 nm": 12, "700 to 1350 nm": 5.7}, "mean_interband_ε2_from_800_to_2500_nm": 27}, "ground_state": {"method": "r²SCAN", "program": "dft", "energy_above_hull_meV_per_atom": 53, "magnetic_order": "none"}, "notes_on_the_results": {"notes": ["The free electrons' plasma energy is 4.84 eV (4.0 along a, 5.1 along b and 5.3 along c). The plasmon is given for light polarised along c, where the crystal conducts best. That polarisation's ε₁ first rises through zero at 1.52 eV, but with an ε₂ of 17 that is too damped to count as a plasmon. The lowest zero that is sharp, or has little loss, is the plasmon at 12.67 eV.", "Up to 8 eV, the mean ε₂ of the transitions between bands has local peaks of 33 at 0.6 eV, 25 at 2.2 eV and 8.4 at 6.0 eV. For light polarised along c, the ε₂ of the transitions between bands is already over 1 at 0.3 eV, the lowest energy that is looked at, so no onset is given. A clear window, in which it stays under 1 just above the plasmon, is looked for only where the plasmon lies under 5 eV.", "At 633 nm, depending on the polarisation, it reflects 53% along a, 52% along b and 50% along c, a contrast of 3 points.", "The absorption of a small sphere of it in water has no strong, clear peak between 0.5 and 5 eV, but rises to 61 μm² per μm³ by 5 eV. The sphere's plasmon needs ε₁ near −3.5 and a small ε₂.", "From 2.31 eV to 3.28 eV, ε₁ is negative for one polarisation and positive for another, and that is the widest of several such stretches. But to count as hyperbolic it has to be larger in size than ε₂ in both, and no such range is 0.05 eV wide. Within that stretch it comes nearest at 2.68 eV, where ε is −0.54 + 20i along a, 6.8 + 19i along b and −3.3 + 15i along c."]}, "run_times": {"this_property": ["r²SCAN single point with independent-particle optics (4 atoms, 960 k-points, 480-point k-mesh for the optics, 64 bands, k·p interpolation between the k-points): 50 s on 4 vCPUs (AMD EPYC)."]}}